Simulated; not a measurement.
{"formula": "Gd5Au2Sb", "space_group": "I4/mcm", "property": "electric field gradients and quadrupole couplings", "method": {"name": "r²SCAN", "program": "dft", "known_error": "These runs use the DFT code's usual PAW data, as the ground state did."}, "notes": ["The gradients are for atoms at rest. Vzz is the tensor's principal value of largest size. A coupling is the size of eQVzz/h, for the isotope's tabulated quadrupole moment Q (Stone, IAEA, INDC(NDS)-0833, 2021). A site's number counts its element's sites in the structure's order.", "Spin–orbit coupling is left out, which can move the gradients at and beside Gd, Au and Sb. In our tests it moved some heavy elements' by next to nothing, and Bi's in Bi₂Se₃ by over half.", "The gradient at Gd1 and Gd2 is less sure than the known error says: in our tests on three metals, Gd's was 0.4 to 1.6 times the measured one.", "The gradients are those of the magnetic state, whose order, uneven filling of the orbitals or slight distortion can give a site a gradient or an asymmetry that the structure's symmetry forbids. Where it makes a site's atoms differ, the largest is given. An NQR line leaves out the hyperfine field of that order, which would split it.", "The remaining notes are on the crystal's structure and ground state.", "r²SCAN can choose the wrong magnetic order in a metal."], "caution": "Some of these results are doubtful; see the notes after them.", "structure": {"cell": {"a": 7.901, "c": 13.987}, "sites": [["Gd", "4c", 0, 0, 0], ["Gd", "16l", 0.1624, 0.6624, 0.1447], ["Au", "8h", 0.3691, 0.8691, 0], ["Sb", "4a", 0, 0, 0.25]], "relaxed_in": "r²SCAN", "starting_structure": "a calculated one from the Open Quantum Materials Database"}, "values": {"sites": {"Gd1": {"Vzz_1e21_V_per_m2": 16.8, "asymmetry": 0.0, "isotope": "155Gd", "quadrupole_coupling_size_MHz": 516, "highest_NQR_line_MHz": 258}, "Gd2": {"Vzz_1e21_V_per_m2": -5.37, "asymmetry": 0.37, "isotope": "155Gd", "quadrupole_coupling_size_MHz": 165, "highest_NQR_line_MHz": 84.3}, "Au": {"Vzz_1e21_V_per_m2": -9.01, "asymmetry": 0.61, "Vzz_axis": "at right angles to c (towards a neighbouring Au)", "isotope": "197Au", "quadrupole_coupling_size_MHz": 119, "highest_NQR_line_MHz": 63.2}, "Sb": {"Vzz_1e21_V_per_m2": 2.51, "asymmetry": 0.0, "isotope": "121Sb", "quadrupole_coupling_size_MHz": 33.0, "highest_NQR_line_MHz": 9.89}}}, "ground_state": {"method": "r²SCAN", "program": "dft", "energy_above_hull_meV_per_atom": 12, "magnetic_order": "ferromagnetic"}, "notes_on_the_results": {"notes": ["By Löwdin's projections in the DFT code, Au's d orbitals hold 9.53 electrons, and dxy + dx²−y² − (dxz + dyz)/2 − dz² is 0.00, with z along the axis of Vzz. These counts move charge from anions to cations, so they compare only between sites with like neighbours, and to about 0.03 electron. A positive imbalance makes Vzz more positive, but uneven p orbitals, which aren't counted, often outweigh it.", "The gradient at Au is less sure than the known error says. Those of linear gold(I) were 11 to 38% too small, and those of square-planar gold(III) up to 1.9 mm/s off, most of all where the measured one is near zero.", "At Gd1, Gd2 and Sb, a coarser mesh of k-points may change the gradient by up to a quarter, or by 0.04 × 10²¹ V/m² where it is small."]}, "run_times": {"this_property": ["r²SCAN single point with electric field gradients (16 atoms, 432 k-points, spin-polarised): 3.1 min on 16 vCPUs (Intel Xeon).", "r²SCAN single point with electric field gradients on a coarser k-mesh as a check (16 atoms, 200 k-points, spin-polarised): 6.0 min on 4 vCPUs (Intel Xeon).", "r²SCAN single point (16 atoms, 200 k-points, spin-polarised): 2.0 min on 16 vCPUs (AMD EPYC).", "Together these used 1.7 vCPU-hours."]}}